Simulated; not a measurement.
{"formula": "CaEu3N2H2", "space_group": "Cm", "property": "relaxed structure and formation energy", "method": {"name": "r²SCAN", "program": "dft", "known_error": "On compounds other than oxides and halides in our tests, it missed measured formation enthalpies by 0.06 eV per atom and volumes by 1.6% on average. Its competing phases and elements may have used any of our builds. Put on one zero, their energies agreed within 0.13 meV per atom in nine of ten, but about one magnetic run in fifty ended in another state."}, "notes": ["A learned potential took the relaxation's first steps, and DFT finished it. No distortion of lower symmetry was looked for, except any that an order of spins or orbitals brings, so the crystal may be unstable against one.", "The hull is built from a list of measured and predicted phases of these elements, in the same method. Most of those were relaxed by a learned potential and then loosely by DFT, which in a few left the potential's cell as it was.", "The formation energy leaves out zero-point energy, which matters with so much hydrogen.", "A label such as Eu1 counts that element's sites, in the structure's order.", "Our list of phases has no other structure of this formula, so none was compared.", "r²SCAN can make the volume of a compound of divalent Eu 5% too small.", "r²SCAN can choose the wrong magnetic order in a metal."], "caution": "Some of these results are doubtful; see the notes after them.", "values": {"formation_energy_eV_per_atom": -0.932, "energy_above_hull_meV_per_atom": 11, "cohesive_energy_eV_per_atom": 3.79, "band_gap_eV": 0.0, "states_at_fermi_level_per_eV_per_atom": 0.5, "unenhanced_sommerfeld_coefficient_mJ_per_K2_per_mol_of_atoms": 1.17, "density_g_per_cm3": 6.43, "volume_Å3_per_atom": 16.99, "magnetic_order": "ferromagnetic", "kind_of_order_is_decided_in_this_method": true, "net_moment_μB_per_formula_unit": 21.0, "dimensions_of_bonding": 3, "is_polar": true, "nearest_neighbours_Å": {"Ca–N": 2.45, "Eu–N": 2.48, "Ca–H": 2.57}, "neighbours": {"Ca": "3 N (1 at 2.45 and 2 at 2.46 Å) and 3 H (1 at 2.57 and 2 at 2.61 Å) [CaN₃H₃ octahedron, uneven bonds, angles 83 to 95°]", "Eu1": "3 N (2 at 2.48 and 1 at 2.50 Å), 3 H at 2.66 Å, 1 Ca at 3.38 Å and 8 Eu (2 at 3.44, 2 at 3.60 and 4 at 3.61 Å) [EuN₃H₃ octahedron, uneven bonds, angles 81 to 94°]", "Eu2": "3 N (2 at 2.49 and 1 at 2.50 Å), 3 H at 2.65 Å, 5 Eu (2 at 3.44, 1 at 3.45 and 2 at 3.60 Å) and 4 Ca (2 at 3.60 and 2 at 3.62 Å) [EuN₃H₃ octahedron, uneven bonds, angles 86 to 93°]", "Eu3": "3 N (1 at 2.48 and 2 at 2.50 Å), 3 H (2 at 2.75 and 1 at 2.79 Å), 2 Ca at 3.38 Å and 7 Eu (1 at 3.45, 2 at 3.60 and 4 at 3.61 Å) [EuN₃H₃ octahedron, uneven bonds, angles 82 to 93°]", "N1": "1 Ca at 2.45 Å and 5 Eu (2 at 2.49 and 3 at 2.50 Å)", "N2": "2 Ca at 2.46 Å and 4 Eu (3 at 2.48 and 1 at 2.50 Å)", "H1": "2 Ca at 2.61 Å and 4 Eu (1 at 2.65, 1 at 2.66 and 2 at 2.75 Å)", "H2": "1 Ca at 2.57 Å and 5 Eu (2 at 2.65, 2 at 2.66 and 1 at 2.79 Å)"}, "shortest_distances_of_other_pairs_Å": {"Ca–Ca": 3.6}, "lowest_mixture_of_other_formulas": [{"formula": "Eu2NH", "space_group": "R-3m", "share_of_atoms": 0.75, "formation_energy_eV_per_atom": -0.942, "structure_is_by_analogy": true}, {"formula": "Ca2NH", "space_group": "R-3m", "share_of_atoms": 0.25, "formation_energy_eV_per_atom": -0.949, "structure_is_by_analogy": true}], "energy_above_that_mixture_meV_per_atom": 11}, "structure": {"cell": {"a": 12.235, "b": 3.604, "c": 6.258, "beta": 99.93}, "sites": [["Ca", "2a", 0, 0, 0], ["Eu", "2a", 0.2207, 0, 0.7414], ["Eu", "2a", 0.4927, 0, 0.4991], ["Eu", "2a", 0.7205, 0, 0.2408], ["N", "2a", 0.1061, 0, 0.3698], ["N", "2a", 0.6089, 0, 0.8697], ["H", "2a", 0.3654, 0, 0.1102], ["H", "2a", 0.8631, 0, 0.6398]], "relaxed_in": "r²SCAN", "before_relaxation": {"source": "a calculated one, made by putting other elements into a structure from the Materials Project or the Crystallography Open Database and relaxing it with the learned potential PET-OMat", "space_group": "Cm", "cell": {"a": 12.111, "b": 3.63, "c": 6.297, "beta": 100.03}, "sites": [["Ca", "2a", 0, 0, 0], ["Eu", "2a", 0.2227, 0, 0.7421], ["Eu", "2a", 0.4935, 0, 0.5003], ["Eu", "2a", 0.7218, 0, 0.2423], ["N", "2a", 0.1089, 0, 0.3724], ["N", "2a", 0.6103, 0, 0.8709], ["H", "2a", 0.3652, 0, 0.1132], ["H", "2a", 0.8626, 0, 0.6351]]}}, "notes_on_the_results": {"notes": ["The states at the Fermi level are averaged over about 0.1 eV. Its bands overlap so little that this average may be what gives it most of them, so they and the Sommerfeld coefficient are only rough.", "Through its 3 N and 3 H, Ca shares edges with 2 Ca and 10 Eu, and corners with 6 Eu. Through their 3 N and 3 H, Eu1 and Eu3 each share edges with 3 Ca and 9 Eu, and corners with 3 Ca and 3 Eu (Eu–H/N–Eu 174 to 180°). Through its 3 N and 3 H, Eu2 shares edges with 4 Ca and 8 Eu, and corners with 6 Eu (Eu–N/H–Eu 174 to 180°).", "The formation energy is relative to fcc Ca, distorted bcc Eu (antiferromagnetic in r²SCAN), N₂ molecules and H₂ molecules.", "The Ca₂NH in the mixture lies 4 meV per atom below a measured form, which is in space group Fd-3m (COD 4030718).", "It has no gap, as the valence and conduction bands overlap, by at least 0.12 eV. r²SCAN puts europium's filled 4f states too high, which often closes a gap, and then makes its magnetic order unreliable. In that functional the crystal's electrons nearly fill whole bands, so the real one may well be a semiconductor."]}, "run_times": {"relaxation_and_ground_state": ["r²SCAN single point, 7 runs (8 atoms, spin-polarised): from 25 s (80 k-points) to 39 s (240 k-points, light settings) on 4 vCPUs (Intel Xeon), summing to 4.1 min.", "r²SCAN single point, 24 runs (spin-polarised): from 11 s (16 atoms, 120 k-points, light settings) to 2.2 min (16 atoms, 144 k-points, light settings) on 16 vCPUs, summing to 11 min.", "r²SCAN relaxation, 2 runs (spin-polarised): 24 s (16 atoms, 144 k-points, 5 steps) and 27 s (8 atoms, 288 k-points, 6 steps) on 16 vCPUs.", "r²SCAN single point with band energies, 3 runs (8 atoms, 640 k-points, spin-polarised): from 16 s (bands at 30 k-points) to 53 s (bands at 477 k-points) on 16 vCPUs, summing to 88 s.", "Together these used 3.7 vCPU-hours."]}}